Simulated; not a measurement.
{"formula": "Li2SrPuBr8", "space_group": "P-1", "property": "refractive index and optical absorption", "method": {"name": "r²SCAN+rVV10 by independent particles, moved to HSE06's gap, without excitons, local fields, phonons or spin–orbit coupling", "program": "dft", "known_error": "We have no test on magnets, and in our tests on 54 other crystals with direct gaps over 1.2 eV, it missed the refractive index measured below the gap by 3% on average."}, "notes": ["Spin–orbit coupling, which is left out, splits a partly filled f shell, and may change the gap and this spectrum markedly.", "The onsets share the error of HSE06's gap. We have no test on such magnets, and in our tests on four magnetic dioxides of actinides HSE06 missed the measured gap by 0.3 eV on average.", "Coordinates of k are in the reciprocal axes of the conventional cell.", "The remaining notes are on the crystal's structure and ground state.", "A partly filled 5f shell has several states in r²SCAN, and a calculation can end in one that is up to 0.1 eV per atom above the lowest, with another gap and another ranking of the magnetic orders.", "r²SCAN puts the filled 5f levels of plutonium too high and the empty ones too low, so the real gap may be much wider than r²SCAN's, as it was by 1.5 to 2 eV in our tests of three dioxides.", "r²SCAN+rVV10 can choose the wrong magnetic order, or give one to a crystal that really has none."], "caution": "Some of these results are doubtful; see the notes after them.", "structure": {"cell": {"a": 6.705, "b": 6.888, "c": 8.858, "alpha": 71.45, "beta": 89.33, "gamma": 79.03}, "sites": [["Li", "2i", 0.4613, 0.3488, 0.1748], ["Sr", "1a", 0, 0, 0], ["Pu", "1b", 0, 0, 0.5], ["Br", "2i", 0.0922, 0.269, 0.2037], ["Br", "2i", 0.1296, 0.2296, 0.669], ["Br", "2i", 0.3766, 0.751, 0.5466], ["Br", "2i", 0.4176, 0.736, 0.0679]], "relaxed_in": "r²SCAN+rVV10", "starting_structure": "a calculated one from the Alexandria database"}, "values": {"refractive_index_at_long_wavelengths": 1.87, "electronic_permittivity": 3.51, "refractive_index_at_589_nm": 2.02, "refractive_index_at_589_nm_by_polarisation": {"at 57° from a": 1.94, "at 33° from b": 2.02, "at 34° from a": 2.1}, "birefringence_at_long_wavelengths": 0.09, "birefringence_at_589_nm": 0.166, "abbe_number": null, "onset_of_direct_absorption_at_1_per_μm_eV": 2.12, "onset_above_band_gap_eV": 0.17, "onset_of_direct_absorption_at_10_per_μm_eV": 4.4, "direct_absorption_at_589_nm_per_μm": 0.93, "efficiency_of_an_ideal_solar_cell_0.5_μm_thick_by_direct_absorption_percent": 19.2}, "ground_state": {"method": "r²SCAN+rVV10", "program": "dft", "energy_above_hull_meV_per_atom": 53, "magnetic_order": "ferromagnetic", "kind_of_order_is_decided_in_this_method": false}, "notes_on_the_results": {"notes": ["Every transition is moved up by 1.04 eV, which makes the least direct gap 1.96 eV, as in HSE06. That is also its band gap, to within 0.02 eV.", "The transition across r²SCAN+rVV10's least direct gap, at the zone-boundary point k = (0, 0, 0.5), is forbidden or nearly so: its Kane energy 2|p|²/m is under 0.01 eV. No transition at that point up to 3.0 eV higher has a mean Kane energy of 1 eV.", "Some polarisation reaches 1 per μm at 2.00 eV, and at 2.31 eV all of them do, a spread of 0.31 eV. The first polarisation lies at 44° from a and the last at 51° from b, 68° apart.", "Up to 9 eV, the mean ε₂, smoothed by 0.1 eV, has peaks of 0.91 at 2.8 eV, 1.2 at 4.8 eV, 1.1 at 5.3 eV and 2.5 at 6.0 eV.", "Light of 589 nm lies above the direct gap, so the index there is the real part of a complex one, which we haven't tested and which can change fast with the wavelength. The mean index rises by 0.0319 from 656 to 486 nm, for an Abbe number of 32.0, which doesn't count, since the crystal absorbs at or near those wavelengths.", "Sunlight (AM1.5G) offers 15.7 mA/cm² above the band gap of 1.95 eV, of which a film 500 nm thick on a mirror, with no reflection at its front, absorbs 12.7. With only the radiative loss of a perfect absorber with that gap, a film's efficiency would be 19.2%. That is as uncertain as the absorption near the edge.", "The shift exceeds the gap that it corrects, so the strength of the absorption near the edge is uncertain. Where that absorption is strong, the index is uncertain too, even at long wavelengths. In a magnet one shift for all transitions is crude, and those within an ion's own shell, which colour many such crystals, are missing. With Pu, spin–orbit coupling could lower the edge by anything from almost nothing to about 1.2 eV, and no value from this spectrum is corrected for that. If p, d or f levels of Pu form a band edge, spin–orbit coupling mixes them, which can brighten a weak or forbidden transition, though not one that parity forbids, and can shrink the spread between polarisations. r²SCAN+rVV10 misplaces the f levels of Pu, so the transitions from or to them are unreliable.", "The remaining notes are on the crystal's structure and ground state.", "The ground state's moments on plutonium are the spins alone, without the orbital moments that spin–orbit coupling brings. The real moments on plutonium, and their order, may be quite different, or they may vanish.", "The magnetic order is undecided, since the lowest states are too close to rank with confidence."]}, "run_times": {"this_property": ["HSE06 single point with band energies, 2 runs (12 atoms, 18 k-points, bands at 6 k-points, spin-polarised): 5.2 to 11 min each on 16 vCPUs.", "PBEsol+U single point, 2 runs (12 atoms, 12 k-points, spin-polarised): 20 to 40 s each on 4 vCPUs (Intel Xeon).", "PBEsol+U search for the lowest filling of the orbitals (12 atoms, 12 k-points, spin-polarised, light settings): 60 s on 4 vCPUs (Intel Xeon).", "r²SCAN+rVV10 single point with independent-particle optics, 2 runs (12 atoms, 120 k-points, spin-polarised): 3.8 min (1 k-point for the optics, 37 empty bands) and 14 min (84 empty bands, k·p interpolation between the k-points) on 16 vCPUs (Intel Xeon).", "Together these used 9.3 vCPU-hours."]}}